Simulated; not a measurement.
{"formula": "Tl2CdSnS4", "space_group": "I-42m", "property": "band gap under pressure", "method": {"name": "r²SCAN+rVV10, from cells of slightly less and more volume with the shape and atoms relaxed, at 0 K", "program": "dft", "known_error": "In our tests of r²SCAN on nine mostly stiff crystals without moments, the gap's dE/d ln V was on average 1.0 eV from the measured one and its dE/dP 7 meV per GPa, though a soft crystal's error per GPa can be many times that."}, "notes": ["The slopes leave out spin–orbit coupling, which can change them.", "The remaining notes are on the crystal's structure and ground state.", "Without spin–orbit coupling, a narrow gap in r²SCAN+rVV10 of a compound of Sb, Te, Hg or Tl can be too wide as well as too narrow.", "With spin–orbit coupling a gap in r²SCAN+rVV10 is usually too narrow, so it needn't be nearer the real one than the gap without."], "structure": {"cell": {"a": 7.781, "c": 6.697}, "sites": [["Tl", "4c", 0, 0.5, 0], ["Cd", "2a", 0, 0, 0], ["Sn", "2b", 0, 0, 0.5], ["S", "8i", 0.1687, 0.1687, 0.2688]], "relaxed_in": "r²SCAN+rVV10", "starting_structure": "a calculated one, made by putting other elements into a structure from the Materials Project or the Crystallography Open Database and relaxing it with the learned potential PET-OMat"}, "values": {"gap_slope_with_pressure_meV_per_GPa": -71.7, "gap_slope_with_log_volume_eV": 2.4, "least_direct_gap_slope_with_log_volume_eV": 2.4, "hydrostatic_bulk_modulus_GPa": 33.5}, "ground_state": {"method": "r²SCAN+rVV10", "program": "dft", "energy_above_hull_meV_per_atom": 7, "band_gap_eV": 1.18, "band_gap_with_spin_orbit_eV": 0.95, "magnetic_order": "none"}, "notes_on_the_results": {"notes": ["With 2% less and more volume (steps of 0.02 in ln V), and the shape and atoms relaxed, the pressure changes by +0.70 and −0.64 GPa, which is a bulk modulus of 33.5 GPa. Each 1% of volume changes a by 0.40% and c by 0.19%.", "The r²SCAN+rVV10 gap changes by −50 meV when squeezed and by +46 meV when stretched, so dE/d ln V is 2.40 eV and dE/dP is −71.7 meV per GPa.", "The gap stays direct, so the least direct gap has nearly the same slope."]}, "run_times": {"this_property": ["r²SCAN+rVV10 relaxation in a fixed cell, 5 runs (8 atoms, 192 k-points): from 5 s (1 step) to 16 s (4 steps) on 16 vCPUs, summing to 49 s.", "r²SCAN+rVV10 single point with band energies, 3 runs (8 atoms, 45 k-points, bands at 38 k-points): 13 s each on 4 vCPUs (Intel Xeon), summing to 39 s.", "Together these used 16 vCPU-minutes."]}}